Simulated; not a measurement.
{"material": "YIn₃ on Si(110)", "family": "metallic compounds on silicon and germanium", "design": {"semiconductor": "Si", "face": "(110)", "contact": "YIn3"}, "name": "YIn₃ on Si(110)", "semiconductor": "Si", "semiconductor_face": "(110)", "contact": "YIn3", "contact_structure": "relaxed from COD 1539399", "contact_space_group": "Pm-3m", "spin": "none, so any magnetic order is left out", "terminating_element": null, "segregated_element": null, "method": "Periodic cells of alternating semiconductor and contact, each with two interfaces and its own orientation of the contact, which takes the strain. The learned potential PET-MAD chose each cell's endings and arrangement. Our DFT code then relaxed all but the semiconductor's middle in r²SCAN (PAW, 480 eV). That build's own runs of the bulk crystals set its energies and levels against tables of the crystals' lattices, energies of formation and HSE06 band edges. Those tables and the comparison with measurements were made beforehand, with older builds of our DFT code. The potential searched cell 1 twice, on slabs with 6 and with 12 Å of the contact, and the first structure was kept unless the second was over 0.02 J/m² lower by that potential. A barrier joins r²SCAN's Fermi level to the bulk's HSE06 band edges through the electrostatic potential in that middle, with spin–orbit coupling in the valence edge. It and the interface energy are means of the cell's two interfaces. The interface energy is against the bulk semiconductor and the strained contact, whose strain energy is the learned potential's, at the chemical potentials given, which are in the middle of any range that is left free, and against the pure element for any added atoms. That with no reservoir has each cell at the potentials that favour it least, of those that the two crystals allow. A relaxation has settled once its forces are under 0.12 eV/Å and the next step promises under 0.03 eV, or once they are under 0.35 eV/Å and two steps have gained under 0.03 eV.", "check_against_measurements": {"summary": "This method failed its comparison with measurements on such contacts. Against published barriers of 12 compound contacts on Si and Ge, half of them sputtered nitrides and most with one reading, it was 0.30 eV off (root mean square). The difference between two contacts was 0.36 eV off, which is worse than the 0.26 eV of predicting none, and had the right sign in only 7 of 18 pairs that differ by 0.2 eV or more. Three of the nitrides, including the worst miss, had an amorphous layer at the interface, which the calculation lacks, but it fails without them too. SiGe and interface energies are unchecked. So these values are this method's, and aren't known to be a real contact's.", "properties": {}}, "notes": ["every interface is clean and at 0 K; the search lets the outer 3 to 4 Å of each crystal mix, which for a reactive metal can take up most or all of the contact, as that may be only 11 Å thick", "the search is short and can miss the lowest arrangement, and the barriers have no image lowering or band bending", "the k-mesh is shifted to leave out the zone's centre, so states at a band's very edge aren't sampled; a negative barrier means that the Fermi level lies in the band, and its size is rough", "VASP supplied the band edges' small steps from the k-mesh to the true extrema, and the spin–orbit shift"], "electron_barrier_eV": 0.48, "hole_barrier_eV": 0.64, "hse06_band_gap_eV": 1.12, "interface_energy_J_per_m2": 0.73, "interface_energy_with_no_reservoir_J_per_m2": 1.29, "values_are": "means over the cells", "cells_without_a_result": 0, "barrier_standard_error_eV": 0.1, "barrier_standard_error_is": "from the 0.14 eV by which such a contact's cells usually scatter", "chemical_potentials_against_the_elements_eV": {"Si": 0.0, "Y": -1.08, "In": -0.36}, "cells": [{"contact_face": "(110)", "contact_strains_percent": [2.1, 2.1], "area_angstrom2": 62.8, "formula": "In25Si78Y13", "electron_barrier_eV": 0.44, "hole_barrier_eV": 0.68, "interface_energy_J_per_m2": 0.74, "rough_electron_barriers_at_the_semiconductors_upper_and_lower_faces_from_the_field_in_its_middle_eV": [0.34, 0.53], "k_mesh": [4, 4, 1], "largest_force_eV_per_angstrom": 0.054, "relaxation_settled": true, "thickest_mixed_layer_angstrom": 0.0, "contact_atoms": 38, "contact_atoms_over_3.6_angstrom_from_the_semiconductors": 27, "structure_from_the_learned_potential": {"lattice_angstrom": [[3.846, 5.44, 0.0], [-7.693, 5.44, 0.0], [-3.163, 2.459, 40.707]], "species": ["In", "Y", "In", "Y", "In", "In", "In", "Y", "In", "Y", "In", "Y", "Si", "Si", "Si", "Si", "Si", "Si", "Si", "Si", "Si", "Si", "Si", "Si", "Si", "Si", "Si", "Si", "Si", "Si", "Si", "Si", "Si", "Si", "Si", "Si", "Si", "Si", "Si", "Si", "Si", "Si", "Si", "Si", "Si", "Si", "Si", "Si", "Si", "Si", "Si", "Si", "Si", "Si", "Si", "Si", "Si", "Si", "Si", "Si", "Si", "Si", "Si", "Si", "Si", "Si", "Si", "Si", "Si", "Si", "Si", "Si", "Si", "Si", "Si", "Si", "Si", "Si", "Si", "Si", "Si", "Si", "Si", "Si", "Si", "Si", "Si", "Si", "Si", "Si", "Y", "Y", "In", "Y", "Y", "In", "In", "In", "In", "In", "Y", "In", "In", "Y", "In", "In", "In", "In", "Y", "Y", "In", "In", "In", "In", "In", "In"], "cartesian_positions_angstrom": [[-0.133, 2.747, -17.016], [-2.066, 8.19, -16.931], [-4.156, 5.514, -16.83], [1.779, 5.534, -16.806], [-1.138, 5.421, -15.503], [-3.1, 3.074, -15.373], [-4.997, 8.026, -15.336], [-0.14, 2.846, -13.912], [2.805, 5.17, -13.874], [-5.616, 5.074, -13.721], [-2.941, 6.74, -13.58], [0.174, 6.733, -12.916], [-5.762, 7.892, -11.721], [-3.758, 4.25, -11.664], [-3.953, 9.473, -11.599], [-1.913, 8.274, -11.521], [-1.812, 2.861, -11.506], [0.166, 4.13, -11.468], [-5.79, 6.76, -9.658], [3.816, 5.411, -9.663], [-1.922, 6.823, -9.641], [-1.888, 1.423, -9.632], [-3.848, 5.438, -9.629], [0.047, 5.495, -9.581], [-5.775, 8.142, -7.729], [-3.859, 9.514, -7.719], [-1.912, 8.178, -7.704], [-3.828, 4.096, -7.693], [-1.909, 2.743, -7.685], [0.017, 4.094, -7.675], [-1.92, 6.808, -5.778], [-5.776, 6.803, -5.782], [-1.911, 1.366, -5.771], [-3.846, 5.451, -5.767], [-0.0, -0.009, -5.781], [0.008, 5.456, -5.759], [-3.846, 4.08, -3.846], [-3.846, 9.519, -3.846], [-0.0, 4.08, -3.846], [-1.923, 8.159, -3.846], [1.923, 2.72, -3.846], [-1.923, 2.72, -3.846], [-1.923, 6.8, -1.923], [-5.77, 6.8, -1.923], [-1.923, 1.36, -1.923], [-3.846, 5.44, -1.923], [-0.0, 0.0, -1.923], [-0.0, 5.44, -1.923], [-3.846, 4.08, -0.0], [-3.846, 9.519, -0.0], [-0.0, 4.08, -0.0], [-1.923, 8.159, 0.0], [1.923, 2.72, 0.0], [-1.923, 2.72, 0.0], [-1.923, 6.8, 1.923], [-5.77, 6.8, 1.923], [-1.923, 1.36, 1.923], [-3.846, 5.44, 1.923], [-0.0, 0.0, 1.923], [-0.0, 5.44, 1.923], [-3.846, 4.08, 3.846], [-3.846, 9.519, 3.846], [-0.0, 4.08, 3.846], [-1.923, 8.159, 3.846], [1.923, 2.72, 3.846], [-1.923, 2.72, 3.846], [-1.93, 6.787, 5.765], [-5.774, 6.786, 5.762], [-1.923, 1.373, 5.784], [-3.852, 5.428, 5.777], [-0.012, -0.0, 5.776], [0.005, 5.445, 5.772], [1.913, 2.718, 7.672], [-1.946, 8.146, 7.686], [-3.868, 4.058, 7.7], [-3.85, 9.505, 7.696], [0.004, 4.095, 7.704], [-1.913, 2.727, 7.725], [0.008, 5.519, 9.594], [-5.816, 6.795, 9.591], [-1.964, 6.773, 9.595], [-3.868, 5.387, 9.647], [-3.857, 10.818, 9.656], [-1.874, 1.384, 9.67], [1.714, 2.797, 11.498], [-3.946, 9.303, 11.536], [-3.743, 3.953, 11.564], [-1.889, 8.002, 11.596], [-0.05, 4.352, 11.602], [-1.726, 2.725, 11.628], [-5.815, 5.58, 12.332], [0.469, 6.666, 13.387], [3.006, 4.977, 13.969], [0.2, 2.8, 14.104], [-2.935, 5.113, 14.211], [-1.881, 8.319, 14.34], [-4.449, 7.858, 15.609], [-6.094, 5.465, 15.662], [-2.348, 2.579, 16.005], [-0.436, 5.23, 16.032], [2.494, 5.238, 17.278], [0.494, 2.56, 17.398], [-3.303, 5.238, 17.396], [-1.414, 7.98, 17.415], [-6.208, 5.274, 18.918], [-2.355, 2.518, 19.086], [-4.297, 7.984, 18.883], [-0.402, 5.263, 19.066], [0.554, 2.522, 20.597], [-3.33, 5.285, 20.547], [2.467, 5.245, 20.556], [-1.409, 8.003, 20.629], [-4.298, 7.947, 22.178], [-0.407, 5.304, 22.224], [-6.199, 5.248, 22.204], [-2.344, 2.537, 22.287]]}, "structure_relaxed_in_r2scan": {"lattice_angstrom": [[3.846, 5.44, 0.0], [-7.693, 5.44, 0.0], [-3.189, 2.492, 40.764]], "species": ["In", "Y", "In", "Y", "In", "In", "In", "Y", "In", "Y", "In", "Y", "Si", "Si", "Si", "Si", "Si", "Si", "Si", "Si", "Si", "Si", "Si", "Si", "Si", "Si", "Si", "Si", "Si", "Si", "Si", "Si", "Si", "Si", "Si", "Si", "Si", "Si", "Si", "Si", "Si", "Si", "Si", "Si", "Si", "Si", "Si", "Si", "Si", "Si", "Si", "Si", "Si", "Si", "Si", "Si", "Si", "Si", "Si", "Si", "Si", "Si", "Si", "Si", "Si", "Si", "Si", "Si", "Si", "Si", "Si", "Si", "Si", "Si", "Si", "Si", "Si", "Si", "Si", "Si", "Si", "Si", "Si", "Si", "Si", "Si", "Si", "Si", "Si", "Si", "Y", "Y", "In", "Y", "Y", "In", "In", "In", "In", "In", "Y", "In", "In", "Y", "In", "In", "In", "In", "Y", "Y", "In", "In", "In", "In", "In", "In"], "cartesian_positions_angstrom": [[-0.117, 2.718, -17.007], [-2.055, 8.182, -16.973], [-4.122, 5.486, -16.82], [1.77, 5.525, -16.807], [-1.159, 5.423, -15.509], [-3.11, 3.072, -15.349], [-4.968, 8.059, -15.34], [-0.156, 2.851, -13.927], [2.801, 5.183, -13.867], [-5.649, 5.116, -13.697], [-2.953, 6.747, -13.583], [0.152, 6.722, -12.88], [-5.776, 7.88, -11.715], [-3.767, 4.242, -11.649], [-3.955, 9.454, -11.598], [-1.924, 8.265, -11.525], [-1.823, 2.857, -11.497], [0.169, 4.117, -11.473], [-5.796, 6.763, -9.646], [3.813, 5.405, -9.664], [-1.92, 6.812, -9.626], [-1.894, 1.422, -9.618], [-3.856, 5.437, -9.618], [0.044, 5.483, -9.577], [-5.779, 8.136, -7.721], [-3.864, 9.512, -7.719], [-1.915, 8.178, -7.701], [-3.828, 4.088, -7.69], [-1.907, 2.736, -7.675], [0.016, 4.093, -7.672], [-1.922, 6.808, -5.776], [-5.776, 6.803, -5.777], [-1.91, 1.363, -5.764], [-3.849, 5.447, -5.768], [0.001, -0.014, -5.781], [0.007, 5.452, -5.758], [-3.846, 4.08, -3.846], [-3.846, 9.519, -3.846], [0.0, 4.08, -3.846], [-1.923, 8.159, -3.846], [1.923, 2.72, -3.846], [-1.923, 2.72, -3.846], [-1.923, 6.8, -1.923], [-5.77, 6.8, -1.923], [-1.923, 1.36, -1.923], [-3.846, 5.44, -1.923], [0.0, 0.0, -1.923], [0.0, 5.44, -1.923], [-3.846, 4.08, 0.0], [-3.846, 9.519, 0.0], [0.0, 4.08, 0.0], [-1.923, 8.159, 0.0], [1.923, 2.72, 0.0], [-1.923, 2.72, 0.0], [-1.923, 6.8, 1.923], [-5.77, 6.8, 1.923], [-1.923, 1.36, 1.923], [-3.846, 5.44, 1.923], [0.0, 0.0, 1.923], [0.0, 5.44, 1.923], [-3.846, 4.08, 3.846], [-3.846, 9.519, 3.846], [0.0, 4.08, 3.846], [-1.923, 8.159, 3.846], [1.923, 2.72, 3.846], [-1.923, 2.72, 3.846], [-1.922, 6.787, 5.759], [-5.766, 6.783, 5.756], [-1.919, 1.372, 5.778], [-3.844, 5.423, 5.774], [-0.007, -0.002, 5.771], [0.01, 5.439, 5.766], [1.926, 2.707, 7.664], [-1.933, 8.145, 7.672], [-3.854, 4.057, 7.697], [-3.841, 9.504, 7.688], [0.018, 4.084, 7.689], [-1.9, 2.718, 7.714], [0.023, 5.496, 9.572], [-5.801, 6.79, 9.586], [-1.938, 6.774, 9.574], [-3.846, 5.394, 9.629], [-3.844, 10.796, 9.653], [-1.864, 1.374, 9.656], [1.746, 2.769, 11.492], [-3.909, 9.265, 11.527], [-3.717, 3.984, 11.556], [-1.86, 7.954, 11.595], [-0.011, 4.326, 11.578], [-1.719, 2.729, 11.595], [-5.833, 5.551, 12.347], [0.433, 6.7, 13.31], [2.966, 4.978, 13.936], [0.224, 2.829, 14.103], [-2.999, 5.182, 14.255], [-1.91, 8.351, 14.362], [-4.455, 7.92, 15.627], [-6.148, 5.491, 15.704], [-2.382, 2.588, 15.96], [-0.433, 5.276, 16.0], [2.463, 5.264, 17.335], [0.463, 2.582, 17.373], [-3.29, 5.24, 17.412], [-1.432, 7.989, 17.47], [-6.229, 5.261, 18.974], [-2.355, 2.541, 19.092], [-4.302, 7.98, 18.897], [-0.414, 5.297, 19.091], [0.541, 2.557, 20.597], [-3.332, 5.283, 20.597], [2.452, 5.271, 20.631], [-1.416, 8.006, 20.706], [-4.295, 7.972, 22.195], [-0.419, 5.276, 22.28], [-6.194, 5.309, 22.262], [-2.357, 2.539, 22.358]]}}, {"contact_face": "(110)", "contact_strains_percent": [-3.7, -3.7], "area_angstrom2": 83.7, "formula": "In37Si104Y17", "electron_barrier_eV": 0.52, "hole_barrier_eV": 0.6, "interface_energy_J_per_m2": 0.71, "k_mesh": [4, 4, 1], "largest_force_eV_per_angstrom": 0.059, "relaxation_settled": true, "thickest_mixed_layer_angstrom": 0.0, "contact_atoms": 54, "contact_atoms_over_3.6_angstrom_from_the_semiconductors": 42, "structure_from_the_learned_potential": {"lattice_angstrom": [[7.693, 0.0, 0.0], [0.0, 10.879, 0.0], [-1.936, 2.464, 40.938]], "species": ["In", "In", "In", "In", "In", "In", "Y", "In", "Y", "Y", "In", "Y", "Si", "Si", "Si", "Si", "Si", "Si", "Si", "Si", "Si", "Si", "Si", "Si", "Si", "Si", "Si", "Si", "Si", "Si", "Si", "Si", "Si", "Si", "Si", "Si", "Si", "Si", "Si", "Si", "Si", "Si", "Si", "Si", "Si", "Si", "Si", "Si", "Si", "Si", "Si", "Si", "Si", "Si", "Si", "Si", "Si", "Si", "Si", "Si", "Si", "Si", "Si", "Si", "Si", "Si", "Si", "Si", "Si", "Si", "Si", "Si", "Si", "Si", "Si", "Si", "Si", "Si", "Si", "Si", "Si", "Si", "Si", "Si", "Si", "Si", "Si", "Si", "Si", "Si", "Si", "Si", "Si", "Si", "Si", "Si", "Si", "Si", "Si", "Si", "Si", "Si", "Si", "Si", "Si", "Si", "Si", "Si", "Si", "Si", "Si", "Si", "Si", "Si", "Si", "Si", "Y", "In", "Y", "Y", "In", "Y", "In", "In", "In", "In", "In", "In", "In", "In", "In", "Y", "Y", "Y", "In", "In", "In", "In", "In", "In", "In", "In", "In", "Y", "Y", "Y", "In", "In", "In", "In", "In", "In", "In", "In", "In", "Y", "Y", "Y"], "cartesian_positions_angstrom": [[0.051, 4.806, -15.471], [2.753, 6.635, -15.488], [7.556, 10.367, -15.467], [5.06, 8.501, -15.472], [5.089, 3.106, -15.416], [2.587, 1.388, -15.281], [2.368, 9.41, -13.933], [7.442, 7.76, -13.878], [7.655, 2.099, -13.752], [5.324, 5.634, -13.554], [4.976, 0.344, -13.527], [1.666, 5.535, -12.819], [0.139, 9.721, -11.682], [1.845, 2.666, -11.659], [5.587, 2.543, -11.635], [3.787, 4.064, -11.603], [5.962, 8.169, -11.586], [4.036, 9.522, -11.496], [7.451, 3.997, -11.484], [2.003, 8.2, -11.454], [3.885, 5.411, -9.659], [1.922, 1.407, -9.656], [7.697, 0.052, -9.656], [5.805, 6.811, -9.658], [7.676, 5.401, -9.612], [5.753, 1.376, -9.594], [1.946, 6.76, -9.606], [3.848, 0.022, -9.602], [7.687, 9.536, -7.738], [5.767, 8.167, -7.719], [1.957, 2.727, -7.702], [3.869, 4.104, -7.688], [1.906, 8.157, -7.693], [5.784, 2.739, -7.684], [3.833, 9.517, -7.7], [0.031, 4.073, -7.672], [5.776, 6.814, -5.781], [5.774, 1.359, -5.773], [1.922, 6.803, -5.766], [1.929, 1.36, -5.777], [0.004, -0.005, -5.784], [0.001, 5.446, -5.764], [3.848, -0.005, -5.771], [3.852, 5.454, -5.765], [0.0, 9.519, -3.846], [0.0, 4.08, -3.846], [3.846, 9.519, -3.846], [3.846, 4.08, -3.846], [1.923, 2.72, -3.846], [1.923, 8.159, -3.846], [5.77, 2.72, -3.846], [5.77, 8.159, -3.846], [1.923, 1.36, -1.923], [1.923, 6.8, -1.923], [5.77, 1.36, -1.923], [5.77, 6.8, -1.923], [3.846, 5.44, -1.923], [3.846, 0.0, -1.923], [0.0, 5.44, -1.923], [0.0, 0.0, -1.923], [3.846, 4.08, 0.0], [3.846, 9.519, 0.0], [0.0, 4.08, 0.0], [0.0, 9.519, 0.0], [5.77, 8.159, 0.0], [5.77, 2.72, 0.0], [1.923, 8.159, 0.0], [1.923, 2.72, 0.0], [5.77, 6.8, 1.923], [5.77, 1.36, 1.923], [1.923, 6.8, 1.923], [1.923, 1.36, 1.923], [0.0, 0.0, 1.923], [0.0, 5.44, 1.923], [3.846, 0.0, 1.923], [3.846, 5.44, 1.923], [0.0, 9.519, 3.846], [0.0, 4.08, 3.846], [3.846, 9.519, 3.846], [3.846, 4.08, 3.846], [1.923, 2.72, 3.846], [1.923, 8.159, 3.846], [5.77, 2.72, 3.846], [5.77, 8.159, 3.846], [1.917, 1.347, 5.767], [1.922, 6.806, 5.772], [5.768, 1.355, 5.766], [5.766, 6.805, 5.786], [3.839, 5.441, 5.777], [3.848, -0.001, 5.767], [-0.004, 5.442, 5.773], [-0.006, -0.012, 5.781], [5.739, 2.73, 7.672], [3.863, 9.523, 7.692], [-0.014, 4.063, 7.684], [1.937, 8.164, 7.701], [3.812, 4.074, 7.701], [1.901, 2.698, 7.691], [0.003, 9.514, 7.72], [5.776, 8.145, 7.739], [3.822, 0.038, 9.609], [0.016, 5.429, 9.592], [1.922, 6.781, 9.606], [5.782, 1.397, 9.612], [7.656, 10.871, 9.659], [3.845, 5.393, 9.656], [5.762, 6.746, 9.654], [1.885, 1.388, 9.663], [3.766, 9.482, 11.461], [6.018, 2.798, 11.481], [1.735, 8.156, 11.504], [7.5, 9.508, 11.583], [1.986, 2.74, 11.603], [0.183, 4.255, 11.627], [3.932, 4.128, 11.653], [5.629, 7.96, 11.674], [4.102, 1.273, 12.829], [0.79, 6.448, 13.526], [0.44, 1.158, 13.548], [5.807, 4.699, 13.746], [6.01, 9.914, 13.865], [3.393, 8.263, 13.938], [3.177, 5.4, 15.272], [0.671, 3.687, 15.414], [0.698, 9.177, 15.469], [5.893, 7.309, 15.468], [5.716, 1.99, 15.469], [3.003, 0.159, 15.487], [5.79, 4.626, 17.103], [0.569, 1.039, 17.078], [3.225, 8.219, 17.132], [3.197, 2.823, 17.154], [5.71, 10.085, 17.109], [0.696, 6.416, 17.093], [3.16, 0.098, 18.79], [5.799, 7.347, 18.765], [0.621, 3.709, 18.782], [5.75, 1.914, 18.798], [0.635, 9.183, 18.739], [3.229, 5.537, 18.758], [3.176, 2.818, 20.482], [5.758, 10.068, 20.466], [0.65, 6.439, 20.453], [0.618, 1.0, 20.486], [3.208, 8.256, 20.453], [5.76, 4.63, 20.467], [0.662, 9.158, 22.145], [3.206, 5.549, 22.157], [5.719, 1.911, 22.17], [3.181, 0.075, 22.197], [5.764, 7.345, 22.139], [0.591, 3.722, 22.175], [0.598, 1.038, 23.804], [3.256, 8.22, 23.86], [5.733, 4.631, 23.83], [5.807, 10.055, 23.824], [0.633, 6.432, 23.784], [3.133, 2.841, 23.839]]}, "structure_relaxed_in_r2scan": {"lattice_angstrom": [[7.693, 0.0, 0.0], [0.0, 10.879, 0.0], [-1.938, 2.404, 40.973]], "species": ["In", "In", "In", "In", "In", "In", "Y", "In", "Y", "Y", "In", "Y", "Si", "Si", "Si", "Si", "Si", "Si", "Si", "Si", "Si", "Si", "Si", "Si", "Si", "Si", "Si", "Si", "Si", "Si", "Si", "Si", "Si", "Si", "Si", "Si", "Si", "Si", "Si", "Si", "Si", "Si", "Si", "Si", "Si", "Si", "Si", "Si", "Si", "Si", "Si", "Si", "Si", "Si", "Si", "Si", "Si", "Si", "Si", "Si", "Si", "Si", "Si", "Si", "Si", "Si", "Si", "Si", "Si", "Si", "Si", "Si", "Si", "Si", "Si", "Si", "Si", "Si", "Si", "Si", "Si", "Si", "Si", "Si", "Si", "Si", "Si", "Si", "Si", "Si", "Si", "Si", "Si", "Si", "Si", "Si", "Si", "Si", "Si", "Si", "Si", "Si", "Si", "Si", "Si", "Si", "Si", "Si", "Si", "Si", "Si", "Si", "Si", "Si", "Si", "Si", "Y", "In", "Y", "Y", "In", "Y", "In", "In", "In", "In", "In", "In", "In", "In", "In", "Y", "Y", "Y", "In", "In", "In", "In", "In", "In", "In", "In", "In", "Y", "Y", "Y", "In", "In", "In", "In", "In", "In", "In", "In", "In", "Y", "Y", "Y"], "cartesian_positions_angstrom": [[0.058, 4.876, -15.47], [2.716, 6.667, -15.507], [7.588, 10.383, -15.444], [5.082, 8.525, -15.494], [5.102, 3.181, -15.45], [2.584, 1.437, -15.256], [2.432, 9.435, -13.978], [7.522, 7.742, -13.911], [7.626, 2.144, -13.764], [5.283, 5.73, -13.632], [4.976, 0.384, -13.508], [1.69, 5.525, -12.746], [0.096, 9.723, -11.662], [1.849, 2.672, -11.669], [5.592, 2.507, -11.589], [3.824, 4.058, -11.607], [5.956, 8.119, -11.615], [4.026, 9.491, -11.516], [7.43, 3.994, -11.51], [1.966, 8.232, -11.472], [3.89, 5.399, -9.654], [1.93, 1.396, -9.672], [7.702, 0.041, -9.642], [5.806, 6.802, -9.656], [7.668, 5.386, -9.614], [5.746, 1.336, -9.565], [1.948, 6.756, -9.638], [3.841, -0.017, -9.611], [7.686, 9.527, -7.731], [5.764, 8.158, -7.719], [1.957, 2.711, -7.711], [3.86, 4.098, -7.686], [1.899, 8.135, -7.703], [5.775, 2.731, -7.68], [3.824, 9.498, -7.702], [0.029, 4.058, -7.677], [5.773, 6.808, -5.78], [5.772, 1.352, -5.77], [1.918, 6.795, -5.767], [1.929, 1.357, -5.778], [0.006, -0.01, -5.784], [-0.001, 5.439, -5.768], [3.843, -0.013, -5.776], [3.849, 5.449, -5.765], [0.0, 9.519, -3.846], [0.0, 4.08, -3.846], [3.846, 9.519, -3.846], [3.846, 4.08, -3.846], [1.923, 2.72, -3.846], [1.923, 8.159, -3.846], [5.77, 2.72, -3.846], [5.77, 8.159, -3.846], [1.923, 1.36, -1.923], [1.923, 6.8, -1.923], [5.77, 1.36, -1.923], [5.77, 6.8, -1.923], [3.846, 5.44, -1.923], [3.846, 0.0, -1.923], [0.0, 5.44, -1.923], [0.0, 0.0, -1.923], [3.846, 4.08, 0.0], [3.846, 9.519, 0.0], [0.0, 4.08, 0.0], [0.0, 9.519, 0.0], [5.77, 8.159, 0.0], [5.77, 2.72, 0.0], [1.923, 8.159, 0.0], [1.923, 2.72, 0.0], [5.77, 6.8, 1.923], [5.77, 1.36, 1.923], [1.923, 6.8, 1.923], [1.923, 1.36, 1.923], [0.0, 0.0, 1.923], [0.0, 5.44, 1.923], [3.846, 0.0, 1.923], [3.846, 5.44, 1.923], [0.0, 9.519, 3.846], [0.0, 4.08, 3.846], [3.846, 9.519, 3.846], [3.846, 4.08, 3.846], [1.923, 2.72, 3.846], [1.923, 8.159, 3.846], [5.77, 2.72, 3.846], [5.77, 8.159, 3.846], [1.92, 1.35, 5.763], [1.926, 6.812, 5.774], [5.77, 1.36, 5.766], [5.763, 6.809, 5.783], [3.84, 5.443, 5.777], [3.851, 0.005, 5.765], [-0.002, 5.447, 5.77], [-0.004, -0.008, 5.78], [5.74, 2.741, 7.674], [3.871, 9.543, 7.699], [-0.005, 4.066, 7.677], [1.946, 8.181, 7.699], [3.812, 4.087, 7.707], [1.91, 2.7, 7.683], [0.005, 9.52, 7.716], [5.776, 8.152, 7.729], [3.822, 0.044, 9.632], [0.022, 5.464, 9.558], [1.927, 6.816, 9.606], [5.795, 1.415, 9.61], [7.656, 10.876, 9.653], [3.839, 5.403, 9.667], [5.759, 6.758, 9.638], [1.878, 1.4, 9.652], [3.803, 9.444, 11.463], [6.034, 2.807, 11.506], [1.741, 8.189, 11.508], [7.503, 9.559, 11.61], [1.942, 2.746, 11.6], [0.176, 4.297, 11.583], [3.919, 4.128, 11.662], [5.673, 7.951, 11.662], [4.074, 1.277, 12.728], [0.79, 6.427, 13.5], [0.475, 1.085, 13.621], [5.831, 4.675, 13.75], [5.934, 9.95, 13.898], [3.328, 8.261, 13.972], [3.18, 5.376, 15.237], [0.66, 3.637, 15.435], [0.68, 9.174, 15.483], [5.864, 7.314, 15.435], [5.702, 1.944, 15.457], [3.046, 0.154, 15.492], [5.781, 4.604, 17.119], [0.582, 1.015, 17.104], [3.218, 8.218, 17.134], [3.201, 2.823, 17.167], [5.731, 10.037, 17.159], [0.664, 6.415, 17.068], [3.164, 0.085, 18.791], [5.796, 7.324, 18.788], [0.622, 3.71, 18.773], [5.753, 1.898, 18.798], [0.63, 9.149, 18.772], [3.22, 5.536, 18.759], [3.172, 2.813, 20.492], [5.759, 10.059, 20.476], [0.653, 6.424, 20.46], [0.615, 0.989, 20.49], [3.21, 8.247, 20.464], [5.759, 4.617, 20.476], [0.662, 9.151, 22.164], [3.202, 5.526, 22.18], [5.723, 1.91, 22.166], [3.195, 0.086, 22.182], [5.766, 7.337, 22.153], [0.606, 3.699, 22.192], [0.607, 1.015, 23.825], [3.244, 8.215, 23.85], [5.737, 4.627, 23.835], [5.787, 10.073, 23.796], [0.623, 6.408, 23.788], [3.162, 2.815, 23.883]]}}], "notes_on_the_results": {"notes": ["the search could add or remove atoms at the chemical potentials given, as if from a reservoir, and the interface energy includes what that gained; had the two crystals been their only source, with pure elements left over, the same cells would give 1.29 J/m², or less if those elements reacted in turn"]}, "run_times": ["structure search with the learned potential PET-MAD, 2 runs (110 to 158 atoms): 311 to 755 s each on 16 vCPUs (AMD EPYC, Intel Xeon).", "r²SCAN relaxation in our DFT code (158 atoms): 268 s on 16 vCPUs (Intel Xeon).", "r²SCAN single point in our DFT code (158 atoms): 1,582 s on 16 vCPUs (Intel Xeon).", "structure search with the learned potential PET-MAD (116 atoms): 480 s on 16 vCPUs (Intel Xeon).", "r²SCAN relaxation of a contact's cell in our DFT code (116 atoms): 524 s on 16 vCPUs (Intel Xeon).", "r²SCAN single point of a contact's cell in our DFT code (116 atoms): 58 s on 16 vCPUs (Intel Xeon).", "r²SCAN single point of the bulk semiconductor in our DFT code (2 atoms): 6 s on 16 vCPUs (AMD EPYC).", "r²SCAN single points of the bulk references in our DFT code, 2 runs (2 atoms): 4 to 5 s each on 16 vCPUs (AMD EPYC).", "r²SCAN single points of the bulk references in our DFT code, 2 runs (1 to 4 atoms): 6 to 7 s each on 8 vCPUs (AMD EPYC, Intel Xeon)."]}